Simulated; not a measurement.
{"material": "amorphous Al₄₃Si₃₈Zr₁₀B₉ oxynitride with 16% N", "nominal_atomic_percent": {"Al": 16.47, "B": 3.45, "N": 9.87, "O": 51.83, "Si": 14.55, "Zr": 3.83}, "how_its_cells_were_made": "The learned potential PET-MAD-S 1.6 cooled 6 melts of about 100 atoms (starting temperature 4000 to 4500 K) at 110 to 120 K/ps, with its pressure corrected to DFT's, to 45% of their starting temperature, and then to 300 K in a few ps. VASP, in r²SCAN+rVV10 without spin, then relaxed each glass's atoms and volume at 0 K. Springs kept the hot anions from pairing. So fast a quench leaves more disorder than a real glass has, and the composition may really crystallise or unmix.", "cell": "Number 4 of 6. One cell's values scatter about the glass's.", "atoms_in_the_cell": {"Al": 16, "B": 4, "N": 10, "O": 51, "Si": 14, "Zr": 4}, "structure": {"method": "A learned potential's quench, last relaxed in r²SCAN+rVV10 by our DFT code.", "cubic_cell_side_angstrom": 10.455, "positions_angstrom": {"Al": [[1.96, 7.7, 7.18], [5.39, 3.79, 1.22], [8.07, 7.7, 2.97], [0.73, 10.16, 9.01], [8.58, 0.85, 5.05], [8.72, 4.86, 9.04], [5.49, 1.25, 5.75], [9.44, 7.97, 7.97], [3.82, 9.4, 2.39], [5.48, 3.77, 8.23], [2.84, 2.63, 6.56], [3.7, 5.42, 6.93], [8.41, 0.25, 9.6], [5.12, 6.2, 2.51], [1.34, 9.84, 3.08], [0.17, 5.23, 7.23]], "B": [[1.91, 7.82, 4.22], [10.28, 6.45, 1.59], [1.05, 7.29, 10.06], [10.32, 8.89, 5.43]], "N": [[2.0, 3.28, 10.25], [2.33, 8.19, 2.73], [3.68, 1.06, 5.95], [9.98, 4.83, 5.61], [5.53, 8.48, 6.1], [0.96, 5.52, 1.88], [4.62, 9.15, 9.01], [2.78, 8.52, 5.36], [2.1, 9.85, 7.59], [8.48, 2.45, 5.88]], "O": [[2.73, 0.36, 2.34], [5.51, 5.52, 7.95], [3.58, 1.17, 9.43], [1.58, 3.11, 2.59], [3.49, 5.74, 2.13], [0.07, 10.15, 2.04], [4.99, 9.0, 1.24], [9.27, 6.19, 8.03], [9.28, 3.71, 3.53], [1.82, 5.73, 7.0], [4.55, 5.04, 5.39], [7.76, 8.4, 7.3], [6.97, 3.13, 1.24], [3.82, 3.72, 7.5], [8.22, 1.2, 8.21], [2.33, 3.29, 4.96], [10.06, 3.58, 0.75], [6.51, 7.66, 9.98], [6.83, 10.24, 10.09], [5.27, 2.53, 4.47], [0.54, 8.59, 4.27], [0.12, 8.09, 6.53], [4.58, 9.87, 3.92], [6.04, 2.3, 7.13], [5.46, 5.51, 0.65], [8.76, 0.93, 0.77], [9.43, 6.68, 2.58], [4.91, 3.32, 9.88], [8.61, 1.03, 3.27], [2.03, 9.72, 10.11], [7.52, 3.77, 8.31], [3.63, 7.13, 7.51], [1.68, 0.43, 4.61], [10.29, 4.03, 8.63], [1.46, 2.49, 7.52], [9.58, 10.0, 5.57], [7.85, 8.12, 4.63], [6.97, 0.12, 5.55], [0.2, 1.34, 9.39], [4.03, 2.57, 1.53], [6.82, 6.81, 2.08], [9.56, 9.42, 9.05], [1.76, 6.44, 4.4], [8.07, 5.55, 0.01], [10.35, 7.15, 0.39], [8.04, 9.14, 2.04], [5.51, 4.52, 2.97], [4.84, 7.36, 3.75], [7.14, 4.53, 5.0], [0.9, 7.59, 8.74], [2.27, 7.06, 0.17]], "Si": [[0.86, 2.74, 8.98], [1.15, 3.88, 1.2], [8.98, 10.39, 2.05], [5.72, 9.16, 10.29], [2.54, 10.24, 5.92], [7.7, 2.4, 7.38], [2.3, 6.71, 1.78], [3.55, 2.49, 10.36], [3.2, 10.05, 9.03], [4.47, 8.47, 4.82], [7.14, 8.88, 5.85], [8.68, 3.94, 5.06], [5.61, 4.18, 4.56], [6.81, 6.36, 0.5]], "Zr": [[3.13, 1.9, 3.59], [0.96, 4.69, 4.14], [5.52, 7.55, 7.94], [8.67, 2.73, 1.86]]}}, "density": {"method": "The volume that VASP's r²SCAN+rVV10 gave after the learned potential's quench.", "known_error": "It was 4% from the measured density (root mean square) in 45 oxide glasses and dense films.", "g_per_cm3": 3.18}, "thermal_conductivity": {"method": "Calculated by the harmonic theory of Allen and Feldman, in r²SCAN+rVV10 without spin, by our plane-wave PAW DFT code. That relaxed the cell's atoms again at its volume, to 0.003 eV/Å, and found its force constants by perturbation theory, at 500 eV and Γ. They were interpolated to 4×4×4 wavevectors, with the long-ranged forces of the Born charges. A mode's diffusivity sums its couplings to the others by the heat flux, and we gave that sum's delta function a Gaussian's standard deviation of 1.6 meV, which is four spacings of the lower half of the modes. The modes have Bose–Einstein statistics, and the structure is frozen at every temperature. Anharmonicity, the long free paths of sound waves, any electrons' heat and a film's interfaces are left out.", "known_error": "It usually reads low, and it failed its check on films. For about 55 bulk oxide glasses at room temperature, it gave a median 0.8 of the measured value, and 0.65 to 1.1 for eight in ten. About a quarter of those were measured as diffusivities, which we multiplied by our own heat capacities. For 19 oxide and nitride films the median was 0.8 too, but that range was 0.5 to 1.6, and it predicted the changes between one laboratory's films no better than assuming none. In–Zn and In–Ga–Zn oxides read 0.45 to 0.75, and no oxide of Hf or Zr could be checked. Other temperatures are nearly unchecked, and the cold values can be much lower still, as Si₃N₄'s was at 100 K.", "at_300_k_w_per_m_k": 1.07, "along_x_y_and_z_at_300_k_w_per_m_k": [1.17, 1.01, 1.03], "by_temperature_w_per_m_k": {"100 K": 0.467, "150 K": 0.692, "200 K": 0.857, "250 K": 0.978, "300 K": 1.07, "400 K": 1.19, "500 K": 1.26, "600 K": 1.3}}, "dielectric_response": {"method": "Perturbation theory in r²SCAN+rVV10 by our DFT code, on a shifted 2×2×2 mesh, with the ions' part from the harmonic modes at Γ. One soft mode can dominate that part in a cell.", "known_error": "These weren't themselves checked against measurements. In 356 oxide cells both constants were a median 2% above those of a method in VASP, whose static constant erred by about 25% against measured oxides. That one was 1.6 to 1.8 times too high for five of nine films with much La or Zr, and only 0.4 to 0.6 of the four highest measured constants, those of Nb₂O₅, SrTa₂O₆, LaLuO₃ and a bismuth borate.", "electronic_dielectric_constant": 3.06, "static_dielectric_constant": 8.44, "mean_born_charges_e": {"Al": 2.91, "B": 2.3, "N": -2.21, "O": -1.88, "Si": 3.2, "Zr": 4.35}}, "run_times": ["r²SCAN+rVV10 relaxation, perturbation theory with a field and Allen–Feldman sums in our DFT code (99 atoms): 367 s on 16 vCPUs (AMD EPYC)."]}